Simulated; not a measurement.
{"formula": "Ba2Pt2Ag", "space_group": "Immm", "property": "surface energy and work function", "of": {"face": "(1 0 1)", "terminations": ["Ag, with Ba at 0.84 Å beneath it as cut", "Ba, with 2 Pt at 1.32 Å beneath it as cut"]}, "method": {"name": "r²SCAN on a slab", "program": "dft", "known_error": "In our r²SCAN tests, work functions were 0.2 eV too low on average and up to 0.7 (37 faces of 16 crystals), and five elements' mean surface energies within 21% of measurement; compounds' are untested."}, "notes": ["The surface stress is rough: in our test on one face of a metal, it went from 0.8 to 1.9 N/m with the mesh and the thickness.", "The cut breaks 13.1 Ba–Ag (3.41 to 3.78 Å), 13.1 Ba–Pt (3.36 Å), 9.8 Ba–Ba (3.68 to 3.90 Å) and 6.5 Pt–Ag (2.82 Å) bonds per nm², for the two new faces together.", "The slab's two sides differ, so its energy and stress are their means, and any pair of numbers is in the order of the terminations.", "The slab is bare and stoichiometric. A learned potential (PET-OMat) chose its cut and starting positions, from which r²SCAN relaxed it, with its middle held. A reconstruction may have been missed, and no other thickness was tried.", "The values leave out spin–orbit coupling."], "caution": "Some of these results are doubtful; see the notes after them.", "structure": {"cell": {"a": 4.844, "b": 5.736, "c": 9.483}, "sites": [["Ba", "4i", 0, 0, 0.3059], ["Pt", "4g", 0, 0.2531, 0], ["Ag", "2b", 0, 0.5, 0.5]], "relaxed_in": "r²SCAN", "starting_structure": "a calculated one from the Alexandria database", "slab": {"atoms": 20, "thickness_A": 17.3, "surface_cell": {"a": 5.74, "b": 6.05, "gamma": 118.3}}}, "values": {"mean_surface_energy_J_per_m2": 0.69, "work_function_eV": [3.12, 1.85], "mean_tensile_surface_stress_averaged_over_directions_N_per_m": 1.6, "outer_atoms_move_out_from_slab_middle_A": [{"Ag": -0.24}, {"Ba": 0.02}]}, "ground_state": {"method": "r²SCAN", "program": "dft", "energy_above_hull_meV_per_atom": 28, "magnetic_order": "none"}, "notes_on_the_results": {"notes": ["Those differ slightly, which adds to the error of any difference between the runs, and can by itself fail a check.", "Another cut of this face gives 0.66 J/m²."]}, "run_times": {"this_property": ["The learned potential PET-OMat, first guess at the structure, which DFT may not use (5 atoms): 10 s on 4 vCPUs (AMD EPYC).", "The learned potential PET-OMat, screening and relaxations of candidate slabs, 3 runs (at most 112 atoms): from 29 s (1 face) to 2.4 min (12 faces) on 16 vCPUs (AMD EPYC), summing to 3.8 min.", "r²SCAN relaxation in a fixed cell, 5 runs (cell with vacuum): from 44 s (15 atoms, 56 k-points, 4 steps) to 2.9 min (40 atoms, 24 k-points, 6 steps) on 16 vCPUs (Intel Xeon), summing to 6.9 min.", "r²SCAN single point (15 atoms, 120 k-points, cell with vacuum): 44 s on 16 vCPUs (Intel Xeon).", "r²SCAN single point, 2 runs (5 atoms): 67 s (1,600 k-points) and 2.2 min (1,680 k-points) on 4 vCPUs (Intel Xeon).", "r²SCAN single point, 7 runs: from 47 s (5 atoms, 2,016 k-points) to 3.3 min (40 atoms, 54 k-points, cell with vacuum) on 16 vCPUs (Intel Xeon), summing to 11 min.", "Together these used 6.2 vCPU-hours.", "These runs were for 5 cuts of its faces together."]}}